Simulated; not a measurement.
{"formula": "Ta2Co3Ni2", "space_group": "C2/m", "property": "Bader charges", "method": {"name": "r²SCAN, with Bader's analysis of the density", "program": "our DFT code", "known_error": "In our tests on over 100 crystals, our DFT code's and VASP's mean charges of an element differed by 0.01 e in the median, and by about 0.3 e at most, in perchlorates, where our DFT code's match a calculation with all the electrons."}, "notes": ["Sites are numbered by element in the order of the structure's list, and are given only where an element's atoms differ by 0.05 e or more.", "A Bader charge is not an oxidation state: in a salt it's usually smaller, and in an alloy it also counts how the atoms share the space.", "Our own script averages the atoms' charges, and gives any maximum of the density on a bond between two like atoms of a non-metal or metalloid to those atoms.", "Electrons between the atoms, as in an electride, count as an atom's unless the density has a maximum there.", "The values leave out spin–orbit coupling.", "The remaining notes are on the crystal's structure and ground state.", "r²SCAN puts the magnetic metals Cr, Fe and Co too low in energy beside many of their compounds, so one that has been made can seem unstable, most of all where that element is among its competing phases.", "r²SCAN can give a metal moments that are too large, or that the real one lacks, and can choose the wrong order."], "structure": {"cell": {"a": 8.221, "b": 3.582, "c": 6.001, "beta": 99.15}, "sites": [["Ta", "4i", 0.4155, 0, 0.2708], ["Co", "2a", 0, 0, 0], ["Co", "4i", 0.2959, 0, 0.8574], ["Ni", "4i", 0.1422, 0, 0.4318]], "relaxed_in": "r²SCAN", "starting_structure": "a calculated one from the Alexandria database"}, "values": {"mean_charges_e": {"Ta": 1.17, "Co": -0.38, "Ni": -0.6}, "charges_of_unlike_sites_e": {"Co1": -0.25, "Co2": -0.44}, "mean_basin_volumes_Å3": {"Ta": 13.1, "Co": 12.0, "Ni": 12.5}}, "ground_state": {"method": "r²SCAN", "program": "our DFT code", "energy_above_hull_meV_per_atom": 75, "magnetic_order": "ferromagnetic"}, "run_times": {"this_property": ["Our DFT code, r²SCAN single point with Bader charges (7 atoms, 1,152 k-points, spin-polarised): 89 s on 16 vCPUs (Intel Xeon)."]}}